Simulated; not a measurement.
{"formula": "BaPdGaAl", "space_group": "R3m", "property": "electric field gradients and quadrupole couplings", "method": {"name": "r²SCAN", "program": "our DFT code", "known_error": "In our tests on 74 crystals, none a known magnet or with a U, 83 quadrupole couplings lay typically 10% from the measured ones, but small ones can be far off, and in four salts with nearly degenerate d orbitals Fe's Mössbauer splittings were mostly 1.6 to 3 times too large."}, "notes": ["The gradients are for atoms at rest. Vzz is the tensor's principal value of largest size. A coupling is the size of eQVzz/h, for the isotope's tabulated quadrupole moment Q (Stone, IAEA, INDC(NDS)-0833, 2021).", "The gradient at Pd is what is left of large parts that cancel. In our repeats of gradients over 0.3 × 10²¹ V/m² that passed our other checks, our DFT code's and VASP's sizes differed by over a quarter at 3 of 36 sites of Pd and 12 of 55 of Pt.", "The gradients are those of the magnetic state, whose order, uneven filling of the orbitals or slight distortion can give a site a gradient or an asymmetry that the structure's symmetry forbids. Where it makes a site's atoms differ, the largest is given. An NQR line leaves out the hyperfine field of that order, which would split it."], "caution": "Some of these results are doubtful; see the notes after them.", "structure": {"cell": {"a": 4.352, "c": 18.241}, "sites": [["Ba", "3a", 0, 0, 0], ["Pd", "3a", 0, 0, 0.4964], ["Ga", "3a", 0, 0, 0.1979], ["Al", "3a", 0, 0, 0.8059]], "relaxed_in": "r²SCAN", "starting_structure": "a calculated one from the Alexandria database"}, "values": {"sites": {"Ba": {"Vzz_1e21_V_per_m2": -9.83, "asymmetry": 0.0, "isotope": "137Ba", "quadrupole_coupling_size_MHz": 56.1, "highest_NQR_line_MHz": 28.1}, "Pd": {"Vzz_1e21_V_per_m2": 5.51, "asymmetry": 0.0, "isotope": "105Pd", "quadrupole_coupling_size_MHz": 88.0, "highest_NQR_line_MHz": 26.4}, "Ga": {"Vzz_1e21_V_per_m2": 6.92, "asymmetry": 0.0, "isotope": "69Ga", "quadrupole_coupling_size_MHz": 28.6, "highest_NQR_line_MHz": 14.3}, "Al": {"Vzz_1e21_V_per_m2": 3.41, "asymmetry": 0.0, "Vzz_axis": "along c", "isotope": "27Al", "quadrupole_coupling_size_MHz": 12.1, "highest_NQR_line_MHz": 3.63}}}, "ground_state": {"method": "r²SCAN", "program": "our DFT code", "energy_above_hull_meV_per_atom": 93, "magnetic_order": "ferromagnetic", "kind_of_order_is_decided_in_this_method": false}, "notes_on_the_results": {"notes": ["By Löwdin's projections, Al's p orbital along the axis of Vzz holds 0.65 electrons, and the two across it 0.76 each on average. These counts move charge from anions to cations, so they compare only between sites with like neighbours, and to about 0.03 electron. In our tests an imbalance of under 0.2 electron followed the gradient poorly.", "At Ba, Pd and Ga, a coarser mesh of k-points may change the gradient by up to a quarter, or by 0.04 × 10²¹ V/m² where it is small.", "The remaining notes are on the crystal's structure and ground state.", "The magnetic order is undecided, since a rougher run with opposed spins, which are slight within the atomic spheres, ended near or below parallel spins and wasn't followed up. DFT often gives a metal weak moments that the real one lacks, so this one's may not be real."]}, "run_times": {"this_property": ["Our DFT code, r²SCAN single point with electric field gradients, 2 runs (4 atoms, spin-polarised): 95 s (5,324 k-points) and 3.0 min (10,976 k-points) on 16 vCPUs (Intel Xeon).", "Our DFT code, r²SCAN single point (4 atoms, 2,560 k-points, spin-polarised): 2.3 min on 16 vCPUs (Intel Xeon).", "Together these used 1.8 vCPU-hours."]}}